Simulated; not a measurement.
{"formula": "LaCo4Ge4", "space_group": "I4/m", "property": "altermagnetism and spin splitting", "method": {"name": "r²SCAN", "program": "dft", "known_error": "Its classing of a given order agreed with a second analysis for all 137 antiferromagnets in our tests, so it is as sure as the calculated order and structure."}, "notes": ["The remaining notes are on the crystal's structure and ground state.", "r²SCAN puts the magnetic metals Cr, Fe and Co too low in energy beside many of their compounds, so one that has been made can seem unstable, most of all where that element is among its competing phases.", "r²SCAN can give a metal moments that are too large, or that the real one lacks, and can choose the wrong order."], "values": {"is_altermagnet": false, "largest_spin_moment_within_a_sphere_μB": 1.02, "best_other_order_less_best_altermagnet_meV_per_magnetic_atom": -120}, "structure": {"cell": {"a": 7.994, "c": 4.395}, "sites": [["La", "2a", 0, 0, 0], ["Co", "8h", 0.1019, 0.3833, 0], ["Ge", "8h", 0.2114, 0.6539, 0]], "relaxed_in": "r²SCAN", "starting_structure": "a calculated one from the Alexandria database"}, "ground_state": {"method": "r²SCAN", "program": "dft", "energy_above_hull_meV_per_atom": 83, "magnetic_order": "antiferromagnetic"}, "notes_on_the_results": {"notes": ["In the calculated order, spins are parallel out to 2.81 Å, and opposed in all of the Co–Co pairs at 3.87 Å and in none at 4.39 Å. The real crystal's pattern can be another.", "It isn't an altermagnet, since a translation takes one spin's atoms to the other's, which makes the two spins' bands the same at every k-point. Of the orders that were searched, the best altermagnet lies 120 meV per Co higher. That compares the best order of each sort on the structure and k-points of the search's rougher runs, and so leaves out what each gains by relaxing."]}}